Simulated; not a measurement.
{"formula": "Rh2PdB2", "space_group": "Cc", "property": "plasma frequency and Fermi velocity", "method": {"name": "r²SCAN", "program": "The DFT code and BoltzTraP2 26.3.1", "known_error": "In our tests on 28 metals, its plasma frequencies missed the measured ones by 13% in the median and were mostly too high, most of all in the magnets Fe and FeSn, at 1.7 and 2.6 times the measured."}, "notes": ["BoltzTraP2 interpolated the bands from 10728 irreducible k-points. The sums over the Fermi surface are at 300 K, without spin–orbit coupling. The plasma frequency is Drude's, unscreened. All electrons are taken to have one mean free path λ, which isn't calculated. Correlations that make electrons heavier are left out."], "values": {"plasma_frequency_eV": 3.48, "rms_fermi_velocity_1e5_m_per_s": 4.16, "resistivity_times_mean_free_path_1e-16_ohm_m2": 18.6, "lowest_plasma_frequency_eV": 3.16, "highest_plasma_frequency_eV": 3.77, "resistivity_times_mean_free_path_along_best_axis_1e-16_ohm_m2": 14.8, "resistivity_times_mean_free_path_along_worst_axis_1e-16_ohm_m2": 22.6}, "structure": {"cell": {"a": 9.249, "b": 5.372, "c": 5.484, "beta": 123.58}, "sites": [["Rh", "4a", 0, 0.0734, 0], ["Rh", "4a", 0.1753, 0.3996, 0.5006], ["Pd", "4a", 0.3529, 0.0702, 0.9981], ["B", "4a", 0.1008, 0.2481, 0.7823], ["B", "4a", 0.243, 0.2605, 0.2177]], "relaxed_in": "r²SCAN", "starting_structure": "a calculated one from the Alexandria database"}, "ground_state": {"method": "r²SCAN", "program": "dft", "energy_above_hull_meV_per_atom": 79, "magnetic_order": "none"}, "notes_on_the_results": {"notes": ["The plasma frequency is 3.77 eV at 7° from c, 3.47 along b and 3.16 at 7° from the normal to the bc plane, with a root mean square of 3.48. On their own k-mesh, these sums have 0.30 states per eV and atom at the Fermi level.", "The resistivity times λ is 14.8 × 10⁻¹⁶ Ω m² at 14° from c, 20.2 along b and 22.6 at 14° from the normal to the bc plane, with a harmonic mean of 18.6."]}, "run_times": {"this_property": ["r²SCAN single point with band energies, 17 runs (10 atoms, 384 k-points): from 19 s (bands at 320 k-points) to 79 s (bands at 1,533 k-points) on 16 vCPUs (Intel Xeon), summing to 12 min.", "BoltzTraP2, band interpolation and Boltzmann transport, 3 runs (10 atoms, 4 bands): from 5 s (184 irreducible k-points) to 8 s (1,305 irreducible k-points) on 4 vCPUs (AMD EPYC), summing to 18 s.", "BoltzTraP2, band interpolation and Boltzmann transport, 2 runs (10 atoms, 4 bands): 37 s (3,913 irreducible k-points) and 6.0 min (10,728 irreducible k-points) on 32 vCPUs (AMD EPYC).", "Together these used 6.6 vCPU-hours."]}}